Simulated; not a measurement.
{"formula": "ScHfTi2As2", "space_group": "I4mm", "property": "magnetic ground state among collinear orders", "method": {"name": "r²SCAN", "program": "dft", "known_error": "On metals with no moment on V to Ni or in an f shell in our tests, it told rightly whether a magnet has a net moment or is an antiferromagnet in 4 of 7, gave moments to 7 of 18 that have no magnetic order, and made weak magnets' moments several times too large. Its competing phases and elements may have used any of our builds. Put on one zero, their energies agreed within 0.13 meV per atom in nine of ten, but about one magnetic run in fifty ended in another state."}, "notes": ["The moments are spins alone, and a site's is that within a sphere whose radius is about 0.4 of its atom's shortest bond.", "The values with spin–orbit coupling rest on a further run, with no atom moved and the spins started along c. All the others leave it out."], "caution": "Some of these results are doubtful; see the notes after them.", "structure": {"cell": {"a": 3.781, "c": 14.707}, "sites": [["Sc", "2a", 0, 0, 0], ["Hf", "2a", 0, 0, 0.3569], ["Ti", "4b", 0, 0.5, 0.18], ["As", "2a", 0, 0, 0.5472], ["As", "2a", 0, 0, 0.8117]], "relaxed_in": "r²SCAN", "starting_structure": "a calculated one from the Open Quantum Materials Database"}, "values": {"magnetic_order": "antiferromagnetic", "kind_of_order_is_decided_in_this_method": true, "net_moment_μB_per_formula_unit": 0.0, "site_moments_μB": {"Ti": [0.52, -0.52]}, "with_spin_orbit": {"sizes_of_spin_moments_μB": {"Ti": 0.53}}, "without_it_on_the_same_k_points": {"sizes_of_spin_moments_μB": {"Ti": 0.53}}, "list_of_orders": [{"order": "the ground state's order (spins opposed in half of the Ti–Ti pairs at 2.67 Å and none of the bridged Ti–Ti pairs at 3.77 Å)", "energy_meV_per_magnetic_atom": -13.3}, {"order": "spins opposed in half of the Ti–Ti pairs at 2.67 Å and half of the bridged Ti–Ti pairs at 3.77 Å (0.4 μB on Ti)", "energy_meV_per_magnetic_atom": -9.1}, {"order": "no moments", "energy_meV_per_magnetic_atom": 0}]}, "ground_state": {"method": "r²SCAN", "program": "dft", "energy_above_hull_meV_per_atom": 8}, "notes_on_the_results": {"notes": ["By their coarse meshes of k-points, the list's energies can be several meV off.", "Spins are opposed in half of the Ti–Ti pairs at 2.67 Å and in half at 3.78 Å. Only some starts reach its moments, and DFT often gives such a metal moments that the real one lacks, so this one's may not be real.", "This is the lowest state found from 11 collinear starts. The list's distances and energies, per Ti, are from rougher runs with fewer k-points, on the structure relaxed from parallel spins. With the two compared states relaxed and with the full k-points, this state lies 16.8 meV per Ti below the state without moments.", "In its magnetic order, a distortion shifts atoms by up to 0.02 Å, which is averaged out in the structure that is given."]}}